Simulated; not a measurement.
{"formula": "Ti3Nb2In", "space_group": "P4/mmm", "property": "relaxed structure and formation energy", "method": {"name": "r²SCAN", "program": "dft", "known_error": "On alloys and other crystals with few anions or none in our tests, it missed measured formation enthalpies by 0.05 eV per atom and volumes by 1.5% on average. Its competing phases and elements may have used any of our builds. Put on one zero, their energies agreed within 0.13 meV per atom in nine of ten, but about one magnetic run in fifty ended in another state."}, "notes": ["A learned potential took the relaxation's first steps, and DFT finished it. No distortion of lower symmetry was looked for, except any that an order of spins or orbitals brings, so the crystal may be unstable against one.", "The hull is built from a list of measured and predicted phases of these elements, in the same method. Most of those were relaxed by a learned potential and then loosely by DFT, which in a few left the potential's cell as it was.", "In our tests the cohesive energies of 22 transition metals missed by 0.4 eV per atom on average, and a compound carries its elements' errors in proportion.", "The states at the Fermi level are averaged over about 0.1 eV.", "A label such as Ti1 counts that element's sites, in the structure's order.", "The formation energy is relative to ω-Ti (lower in r²SCAN than its usual form), bcc Nb and tetragonal In.", "Our list of phases has no other structure of this formula, so none was compared.", "r²SCAN can give a metal moments that are too large, or that the real one lacks, and can choose the wrong order."], "values": {"formation_energy_eV_per_atom": -0.092, "energy_above_hull_meV_per_atom": 39, "cohesive_energy_eV_per_atom": 4.98, "band_gap_eV": 0.0, "states_at_fermi_level_per_eV_per_atom": 0.71, "unenhanced_sommerfeld_coefficient_mJ_per_K2_per_mol_of_atoms": 1.68, "density_g_per_cm3": 6.72, "volume_Å3_per_atom": 18.3, "magnetic_order": "antiferromagnetic", "kind_of_order_is_decided_in_this_method": true, "net_moment_μB_per_formula_unit": 0.0, "dimensions_of_bonding": 3, "is_polar": false, "nearest_neighbours_Å": {"Ti–Nb": 2.8, "Ti–In": 2.97}, "neighbours": {"Ti1": "8 Nb at 2.87 Å and 6 Ti (2 at 3.12 and 4 at 3.35 Å)", "Ti2": "4 Nb at 2.80 Å, 4 In at 2.97 Å and 5 Ti (1 at 3.12 and 4 at 3.35 Å)", "Nb": "8 Ti (4 at 2.80 and 4 at 2.87 Å), 5 Nb (1 at 3.23 and 4 at 3.35 Å) and 1 In at 3.29 Å", "In": "8 Ti at 2.97 Å, 2 Nb at 3.29 Å and 4 In at 3.35 Å"}, "lowest_mixture_of_other_formulas": [{"formula": "Ti2NbIn", "space_group": "Cmcm", "share_of_atoms": 0.667, "formation_energy_eV_per_atom": -0.197, "structure_is_by_analogy": true}, {"formula": "Nb", "share_of_atoms": 0.167}, {"formula": "Ti", "share_of_atoms": 0.167}], "energy_above_that_mixture_meV_per_atom": 39}, "structure": {"cell": {"a": 3.345, "c": 9.814}, "sites": [["Ti", "1a", 0, 0, 0], ["Ti", "2g", 0, 0, 0.3175], ["Nb", "2h", 0.5, 0.5, 0.1647], ["In", "1d", 0.5, 0.5, 0.5]], "relaxed_in": "r²SCAN", "before_relaxation": {"source": "a calculated one from the Alexandria database", "space_group": "P4/mmm", "cell": {"a": 3.343, "c": 9.76}, "sites": [["Ti", "1a", 0, 0, 0], ["Ti", "2g", 0, 0, 0.3142], ["Nb", "2h", 0.5, 0.5, 0.164], ["In", "1d", 0.5, 0.5, 0.5]]}}, "run_times": {"relaxation_and_ground_state": ["The learned potential PET-MAD, first guess at the structure, which DFT may not use (6 atoms): 9 s on 4 vCPUs (AMD EPYC).", "r²SCAN single point, 14 runs: from 7 s (6 atoms, 288 k-points, light settings) to 22 s (12 atoms, 144 k-points, spin-polarised, light settings) on 4 vCPUs (AMD EPYC), summing to 3.1 min.", "r²SCAN single point, 2 runs (12 atoms, 512 k-points, spin-polarised): 19 to 21 s each on 16 vCPUs (AMD EPYC).", "r²SCAN relaxation, 6 runs (spin-polarised): from 10 s (6 atoms, 384 k-points, 5 steps) to 22 s (12 atoms, 243 k-points, 5 steps) on 16 vCPUs (AMD EPYC), summing to 84 s.", "r²SCAN single point with band energies (12 atoms, 512 k-points, bands at 121 k-points, spin-polarised): 29 s on 16 vCPUs (AMD EPYC).", "Together these used 54 vCPU-minutes."]}}